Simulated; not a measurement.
{"formula": "Cu2InGaTe4", "space_group": "I-42m", "property": "piezoelectric response", "method": {"name": "r²SCAN+rVV10, from the Berry phases and stresses of strained cells, the Born charges and the vibrations at Γ, at 0 K, with the response to a field in r²SCAN", "program": "dft", "known_error": "In our tests of r²SCAN on three crystals like wurtzite, d₃₃ was 2 to 20% from the measured one, and a soft crystal's coefficients, or those whose electrons' and atoms' parts largely cancel, can be much further off."}, "notes": ["The coefficients are the independent ones of one domain, in Voigt's notation, with x along a and y in the plane of a and b. e is for a held strain, and d for a free crystal.", "The values leave out spin–orbit coupling.", "The remaining notes are on the crystal's structure and ground state.", "The ground state's two gaps alone don't show whether spin–orbit coupling has inverted the bands.", "r²SCAN+rVV10 puts Cu's and Ag's filled d levels too high, so such a compound's gap is typically 0.6 to 1.1 eV too narrow, and can close.", "With spin–orbit coupling a gap in r²SCAN+rVV10 is usually too narrow, unless the bands are inverted, so it needn't be nearer the real one than the gap without."], "caution": "Some of these results are doubtful; see the notes after them.", "values": {"largest_longitudinal_e_C_per_m2": null, "largest_longitudinal_d_pC_per_N": null, "largest_shear_d_pC_per_N": null, "size_of_hydrostatic_d_pC_per_N": null, "largest_longitudinal_g_mV_m_per_N": null, "largest_thickness_coupling_k2_percent": null, "largest_shear_thickness_coupling_k2_percent": null, "largest_clamped_film_e31f_C_per_m2": null, "largest_harvesting_figure_GPa": null, "e_C_per_m2": null, "d_pC_per_N": null}, "structure": {"cell": {"a": 6.108, "c": 12.147}, "sites": [["Cu", "4d", 0, 0.5, 0.25], ["In", "2a", 0, 0, 0], ["Ga", "2b", 0, 0, 0.5], ["Te", "8i", 0.2376, 0.2376, 0.3631]], "relaxed_in": "r²SCAN+rVV10", "starting_structure": "a calculated one from the Alexandria database"}, "ground_state": {"method": "r²SCAN+rVV10", "program": "dft", "energy_above_hull_meV_per_atom": 4, "magnetic_order": "none"}, "notes_on_the_results": {"notes": ["The numbers that follow are only as calculated, and are too unsure to count as results. The response to a field didn't converge with the k-points. The DFT code puts the error of ε∞ at 4.1.", "Piezoelectric stress coefficients, with x along a and y in the plane of a and b: e₁₄ = 0.02 and e₃₆ = 0.01 C/m². Strain coefficients, for a free crystal, as calculated but too unsure to count: d₁₄ = 0.6 and d₃₆ = 0.4 pC/N.", "Elastic constants, with the atoms free and no field: C₁₁ = 75.6, C₁₂ = 45.2, C₁₃ = 45.1, C₃₃ = 75.7, C₄₄ = 33.4 and C₆₆ = 33.7 GPa.", "The longitudinal e is largest in size along (x, y, z) = (0.58, 0.58, 0.58), at +0.02 C/m². Of that, +0.67 comes from the electrons with the atoms held, and −0.65 from the atoms' shifts.", "A plate's most nearly longitudinal thickness vibration has a coupling k² of under 0.1%, however the plate is cut. A shear thickness vibration's k² is under 0.1% in any cut.", "In a film that its substrate holds in the plane, the transverse coefficient e₃₁,f, which is the charge on its faces for a stretch in the plane, is up to 0.02 C/m² in size, with the film's normal along a. The harvesting figure e₃₁,f²/ε is under 0.1 GPa.", "In size, the largest longitudinal d is 0.3 pC/N, along (x, y, z) = (0.58, 0.58, 0.58). The largest voltage coefficient g of a plate with electrodes on its faces, which is d over the free crystal's permittivity, both along its normal, is 2.6 mV m/N, along (x, y, z) = (0.58, 0.58, 0.58). The largest shear coefficient of any cut is 0.6 pC/N in size, with the field along a, and the shear in the plane normal to the field. The crystal isn't polar, so an equal pressure on all sides gives no polarisation.", "No total e here reaches 0.1 C/m², and two programs' values can differ by 0.02 C/m², so e and the figures that follow from it are rough."]}, "run_times": {"this_property": ["r²SCAN+rVV10 finite-difference Γ-point phonons with their ground state (8 atoms, 200 k-points): 9.1 min on 16 vCPUs (Intel Xeon).", "r²SCAN DFPT permittivity and Born charges with their ground state (8 atoms, 200 k-points, 800-point k-mesh for the field's response in a reduced basis): 3.4 min on 16 vCPUs (AMD EPYC).", "r²SCAN DFPT permittivity and Born charges with their ground state (8 atoms, 800 k-points, 1,920-point k-mesh for the field's response in a reduced basis): 12 min on 32 vCPUs (AMD EPYC).", "r²SCAN+rVV10 single point with Berry-phase polarisation (8 atoms, 8×8×8 k-mesh): 1.7 min on 4 vCPUs (AMD EPYC).", "r²SCAN+rVV10 single point with Berry-phase polarisation, 4 runs (8 atoms, 8×8×8 k-mesh): 62 s to 1.8 min each on 16 vCPUs, summing to 5.3 min.", "Together these used 11 vCPU-hours."]}}